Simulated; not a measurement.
{"formula": "BaTi6O12", "space_group": "C2/m", "property": "Bader charges", "method": {"name": "r²SCAN+U (U = 1.4 eV on Ti), with Bader's analysis of the density", "program": "our DFT code", "known_error": "In our tests on over 100 crystals, our DFT code's and VASP's mean charges of an element differed by 0.01 e in the median, and by about 0.3 e at most, in perchlorates, where our DFT code's match a calculation with all the electrons."}, "notes": ["Sites are numbered by element in the order of the structure's list, and are given only where an element's atoms differ by 0.05 e or more.", "A Bader charge is not an oxidation state: in a salt it's usually smaller, and in an alloy it also counts how the atoms share the space.", "Our own script averages the atoms' charges, and gives any maximum of the density on a bond between two like atoms of a non-metal or metalloid to those atoms.", "The remaining notes are on the crystal's structure and ground state.", "r²SCAN+U can choose the wrong magnetic order, or give one to a crystal that really has none.", "A U can give moments to a compound with one d electron that really has none, as it does the metal SrVO₃, and VO₂, whose ions really pair."], "caution": "The crystal's structure or ground state is in some doubt; see the notes after the results.", "structure": {"cell": {"a": 14.219, "b": 8.905, "c": 9.98, "beta": 133.34}, "sites": [["Ba", "4g", 0, 0.2232, 0], ["Ti", "4i", 0.1632, 0, 0.8194], ["Ti", "4i", 0.3518, 0, 0.5215], ["Ti", "8j", 0.1459, 0.1602, 0.4775], ["Ti", "8j", 0.1638, 0.3398, 0.8151], ["O", "4i", 0.1498, 0, 0.6159], ["O", "4i", 0.1579, 0, 0.3468], ["O", "4i", 0.1977, 0, 0.0514], ["O", "4i", 0.464, 0, 0.2843], ["O", "8j", 0.0402, 0.1669, 0.7252], ["O", "8j", 0.1554, 0.3345, 0.6151], ["O", "8j", 0.1621, 0.3373, 0.3589], ["O", "8j", 0.2076, 0.3379, 0.0552]], "relaxed_in": "r²SCAN+U (U = 1.4 eV on Ti)", "starting_structure": "a calculated one from the Materials Project"}, "values": {"mean_charges_e": {"Ba": 1.7, "Ti": 2.28, "O": -1.28}, "charges_of_unlike_sites_e": {"Ti1": 2.38, "Ti2": 2.38, "Ti3": 2.23, "Ti4": 2.23}, "mean_basin_volumes_Å3": {"Ba": 26.2, "Ti": 7.1, "O": 13.3}}, "ground_state": {"method": "r²SCAN+U", "program": "our DFT code", "energy_above_hull_meV_per_atom": 0, "magnetic_order": "ferromagnetic", "kind_of_order_is_decided_in_this_method": false}, "notes_on_the_results": {"notes": ["The remaining notes are on the crystal's structure and ground state.", "The magnetic order is undecided, since the lowest states are too close to rank with confidence."]}, "run_times": {"this_property": ["Our DFT code, r²SCAN+U single point with Bader charges (38 atoms, 96 k-points, spin-polarised): 85 s on 16 vCPUs (AMD EPYC)."]}}